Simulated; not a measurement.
{"formula": "La5MgAl4", "space_group": "P4/mmm", "property": "magnetic ground state among collinear orders", "method": {"name": "r²SCAN", "program": "dft", "known_error": "On metals with no moment on V to Ni or in an f shell in our tests, it told rightly whether a magnet has a net moment or is an antiferromagnet in 4 of 7, gave moments to 7 of 18 that have no magnetic order, and made weak magnets' moments several times too large. Its competing phases and elements may have used any of our builds. Put on one zero, their energies agreed within 0.13 meV per atom in nine of ten, but about one magnetic run in fifty ended in another state."}, "notes": ["The moments are spins alone, and a site's is that within a sphere whose radius is about 0.4 of its atom's shortest bond.", "A label such as La3 counts that element's sites, in the structure's order.", "The polarisation is averaged over about 0.1 eV."], "caution": "Some of these results are doubtful; see the notes after them.", "structure": {"cell": {"a": 3.827, "c": 19.476}, "sites": [["La", "1a", 0, 0, 0], ["La", "2g", 0, 0, 0.1949], ["La", "2g", 0, 0, 0.3888], ["Mg", "1d", 0.5, 0.5, 0.5], ["Al", "2h", 0.5, 0.5, 0.0971], ["Al", "2h", 0.5, 0.5, 0.2948]], "relaxed_in": "r²SCAN", "starting_structure": "a calculated one from the Alexandria database"}, "values": {"magnetic_order": "ferromagnetic", "kind_of_order_is_decided_in_this_method": false, "net_moment_μB_per_formula_unit": 0.31, "magnetisation_T": 0.013, "site_moments_μB": {"La3": 0.04, "Mg": 0.05}, "spin_polarisation_at_fermi_level_percent": 7, "list_of_orders": [{"order": "parallel spins", "energy_meV_per_magnetic_atom": 0}, {"order": "no moments", "energy_meV_per_magnetic_atom": 1.2}]}, "ground_state": {"method": "r²SCAN", "program": "dft", "energy_above_hull_meV_per_atom": 70}, "notes_on_the_results": {"notes": ["By their coarse meshes of k-points, the list's energies can be several meV off.", "The magnetic order is undecided, since no order with opposed spins was tried. The values are for parallel spins. DFT often gives a metal weak moments that the real one lacks, so this one's may not be real.", "This is the lowest state found from two collinear starts. The list's distances and energies, per magnetic atom, are from rougher runs with fewer k-points, on the structure relaxed from parallel spins. With the full k-points, and relaxed only where that promised a gain, the best other state lies 0.6 meV per magnetic atom higher. Most of the moment lies outside the spheres of the atoms that count as magnetic, so these energies aren't couplings between those atoms' spins. The atoms that count as magnetic here are 2/5 of the La."]}}